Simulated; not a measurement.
{"formula": "Ca3Au2", "space_group": "P4/mbm", "property": "optical response and colour of a metal", "method": {"name": "r²SCAN", "program": "dft", "known_error": "In our tests on 21 metals, its reflectance near 633 nm missed the measured one by 4 percentage points in the median, but by 19 to 28 in copper, TiN and AuAl₂, and in an earlier test by 38 in VN."}, "notes": ["The spectrum is that of independent particles, without local fields or spin–orbit coupling. The free electrons' damping isn't calculated, but taken as 0.1 eV. The transitions between bands are smeared by 0.1 eV, and their lifetimes, which would smooth peaks and dips, are left out.", "A reflectance is a flat surface's at normal incidence, and the colour is that of its mirror reflection in daylight. They and ε are means over polarisations. The film is free-standing and has that mean ε, and the sunlight is AM1.5G. The sphere is far smaller than the wavelength, and a value for a range is a mean over photon energy.", "r²SCAN puts the filled d bands of Au too high, so any transitions from them begin too low, in a true metal by some tenths of an eV.", "The lowest plasmon is taken as the first energy at which ε₁ rises through zero with an ε₂ under 2, or under 5 if that zero is sharp. The strongest peak of energy loss can lie far higher."], "caution": "The crystal's structure or ground state is in some doubt; see the notes after the results.", "values": {"unscreened_plasma_energy_of_free_electrons_eV": 3.67, "least_unscreened_plasma_energy_over_polarisations_eV": 3.44, "polarisation_of_plasmon_and_onset": "along c", "lowest_plasmon_eV": 3.81, "interband_onset_eV": null, "width_of_clear_window_above_plasmon_eV": 0.0, "reflectance_percent": {"450 nm": 61, "550 nm": 72, "633 nm": 72, "650 nm": 71}, "permittivity_at_633_nm": {"ε1": -11, "ε2": 9.9}, "interband_ε2": {"0.5 eV": 62, "0.75 eV": 46, "1 eV": 35, "1.25 eV": 29, "1.5 eV": 19, "2 eV": 9.1, "3 eV": 2.6, "5 eV": 4.0}, "plasmonic_quality_−ε1/ε2_at_633_nm": 1.1, "colour_CIELAB": {"L*": 87, "a*": -2, "b*": 9, "C*": 10}, "sunlight_absorbed_by_an_opaque_piece_percent": 31, "daylight_through_a_10_nm_film_percent": 47, "width_of_hyperbolic_range_eV": 0.0, "absorption_of_a_small_sphere_in_water_um2_per_um3": {"400 to 700 nm": 50, "700 to 1350 nm": 4.8}, "mean_interband_ε2_from_800_to_2500_nm": 38}, "structure": {"cell": {"a": 7.961, "c": 4.257}, "sites": [["Ca", "2a", 0, 0, 0], ["Ca", "4h", 0.1601, 0.6601, 0.5], ["Au", "4g", 0.3662, 0.8662, 0]], "relaxed_in": "r²SCAN", "starting_structure": "a calculated one from the Open Quantum Materials Database"}, "ground_state": {"method": "r²SCAN", "program": "dft", "energy_above_hull_meV_per_atom": 14, "magnetic_order": "none"}, "notes_on_the_results": {"notes": ["The free electrons' plasma energy is 3.67 eV (3.4 across c and 4.1 along c). The plasmon is given for light polarised along c, where the crystal conducts best. With the transitions between bands, the lowest plasmon lies at 3.81 eV, where that polarisation's ε₁ rises through zero and ε₂, with the free electrons' part, is 1.7. By axis, the lowest plasmons are: none under 8 eV (a zero at 3.85 eV is too damped) across c and 3.81 eV along c.", "Up to 8 eV, the mean ε₂ of the transitions between bands has local peaks of 3.4 at 3.3 eV and 5.7 at 5.9 eV. For light polarised along c, the ε₂ of the transitions between bands is already over 1 at 0.3 eV, the lowest energy that is looked at, so no onset is given. It is over 1 at the plasmon, so no clear window, in which it would stay under 1, opens there.", "At 633 nm, depending on the polarisation, it reflects 70% across c and 74% along c, a contrast of 3 points by the unrounded values.", "Between 0.5 and 5 eV, a small sphere of it in water absorbs with its most prominent peak at 2.95 eV, where its cross-section for each volume is 108 μm² per μm³ and ε is −3.0 + 2.5i for the polarisation that absorbs most. The sphere's plasmon needs ε₁ near −3.5 and a small ε₂.", "From 5.90 eV to 6.05 eV, ε₁ is negative for one polarisation and positive for another. But to count as hyperbolic it has to be larger in size than ε₂ in both, and no such range is 0.05 eV wide. Within that stretch it comes nearest at 5.97 eV, where ε is −0.65 + 6.0i across c and 0.52 + 5.3i along c.", "The remaining notes are on the crystal's structure and ground state.", "The crystal lies 14 meV per atom above another structure of this formula, one built by analogy with a form of Eu₃Au₂, in space group R-3."]}, "run_times": {"this_property": ["r²SCAN single point with independent-particle optics (10 atoms, 216 k-points, 174 bands, k·p interpolation between the k-points): 2.0 min on 4 vCPUs (AMD EPYC)."]}}